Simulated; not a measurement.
{"formula": "LaGeSb", "space_group": "Cmcm", "property": "plasma frequency and Fermi velocity", "method": {"name": "r²SCAN+rVV10", "program": "The DFT code and BoltzTraP2 26.3.1", "known_error": "In our tests on 28 metals, its plasma frequencies missed the measured ones by 13% in the median and were mostly too high, most of all in the magnets Fe and FeSn, at 1.7 and 2.6 times the measured."}, "notes": ["BoltzTraP2 interpolated the bands from 4038 irreducible k-points. The sums over the Fermi surface are at 300 K, without spin–orbit coupling. The plasma frequency is Drude's, unscreened. All electrons are taken to have one mean free path λ, which isn't calculated. Correlations that make electrons heavier are left out."], "values": {"plasma_frequency_eV": 4.35, "rms_fermi_velocity_1e5_m_per_s": 8.25, "resistivity_times_mean_free_path_1e-16_ohm_m2": 24.2, "lowest_plasma_frequency_eV": 1.49, "highest_plasma_frequency_eV": 5.74, "resistivity_times_mean_free_path_along_best_axis_1e-16_ohm_m2": 15.3, "resistivity_times_mean_free_path_along_worst_axis_1e-16_ohm_m2": 116}, "structure": {"cell": {"a": 4.423, "b": 17.733, "c": 4.132}, "sites": [["La", "4c", 0, 0.1018, 0.25], ["Ge", "4c", 0, 0.4564, 0.25], ["Sb", "4c", 0, 0.748, 0.25]], "relaxed_in": "r²SCAN+rVV10", "starting_structure": "a calculated one, made by putting other elements into a structure from the Materials Project or the Crystallography Open Database and relaxing it with the learned potential PET-OMat"}, "ground_state": {"method": "r²SCAN+rVV10", "program": "dft", "energy_above_hull_meV_per_atom": 66, "magnetic_order": "none"}, "notes_on_the_results": {"notes": ["The plasma frequency is 5.74 eV along a, 4.66 along c and 1.49 along b, with a root mean square of 4.35. On their own k-mesh, these sums have 0.29 states per eV and atom at the Fermi level.", "The resistivity times λ is 15.3 × 10⁻¹⁶ Ω m² along a, 20.0 along c and 116 along b, with a harmonic mean of 24.2."]}, "run_times": {"this_property": ["r²SCAN+rVV10 single point with band energies (6 atoms, 270 k-points, bands at 88 k-points): 17 s on 4 vCPUs (AMD EPYC).", "r²SCAN+rVV10 single point with band energies, 9 runs (6 atoms, 270 k-points): from 6 s (bands at 320 k-points) to 27 s (bands at 2,019 k-points) on 16 vCPUs (AMD EPYC), summing to 2.1 min.", "BoltzTraP2, band interpolation and Boltzmann transport, 4 runs (6 atoms, 4 bands): from 4 s (88 irreducible k-points) to 13 s (1,454 irreducible k-points) on 4 vCPUs (AMD EPYC), summing to 29 s.", "BoltzTraP2, band interpolation and Boltzmann transport (6 atoms, 4 bands, 4,038 irreducible k-points): 54 s on 32 vCPUs (AMD EPYC).", "Together these used 65 vCPU-minutes."]}}